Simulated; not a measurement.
{"layers_of": "acac", "formula": "C5H7O2", "series": "Only the coverage changes.", "abbreviations": {"acac": "acetylacetonate, C5H7O2"}, "face": "η₂-CuAl(001)", "about": "Part of a network of reactions for the thermal atomic layer deposition of CuAl on itself. The slab was cut from the crystal at rev-vdW-DF2's lattice (a = 12.064, b = 4.085, c = 6.914 Å), and is 11.3 Å thick, with its lowest 70% of atoms held and Al and Cu outermost. That cell is monoclinic, with β = 124.9°. In rev-vdW-DF2 it had the lowest surface energy of 43 endings of 6 low-index faces that aren't polar, each in its smallest cell, at chemical potentials midway between those of the film's equilibria with its two neighbouring solids. In rev-vdW-DF2's tests of this slab with Cl, CO and an adatom, a finer k-mesh than the energies' moved an energy of adsorption by up to 0.02 eV (1.6%), a wider cell (where the site was the same) by 0.01 eV (1.1%), and more held layers by 0.05 eV (3.6%), where the percentages are of those energies' mean size. The film is taken to be this form of the crystal, though it may grow in another, or be amorphous.", "method": "Plane-wave PAW DFT in our DFT code. rev-vdW-DF2 made the structures and vibrations, from starts that learned potentials proposed, and r²SCAN+rVV10, optB88-vdW and RPBE are single points on those structures. optB88-vdW is close kin to rev-vdW-DF2, so their agreement shows little. RPBE has no dispersion, so it binds large fragments too weakly, to the slab and to each other. A star marks what is adsorbed. Energies are electronic, with no zero-point energy unless they say so. PET-MAD ran with D3 dispersion. The slab is Al60Cu55, with its lowest 80 atoms held, in a cell of 1.23 nm² by 30 Å, with a dipole correction. Its k-mesh is 2×2 shifted for structures and 3×3 shifted for energies, which are extrapolated from a Gaussian smearing of 0.2 eV. Each energy had a search for lower electronic states. rev-vdW-DF2's also tested for a magnet, and the other methods have spin only where it found one. Each layer is the lowest that was found with every copy whole and touching the slab, and with no atom of the slab over about 1.8 Å from its site. It has to repeat with the cell, so an order that doesn't fit is missed. Copies may not come within bonding distance, of about 1.25 single bonds, except by metal, Si or B atoms, or as bare P. Nothing here tests a layer against breaking up, or against a compound of the film. The cell holds only a few copies, and some counts can't pack evenly in it. So where the binding jumps, and by how much, depends on the cell as well as on the ligand. ", "known_errors": ["Against 9 binding energies of H, O and small molecules on Ru, Rh and Ir, derived from measurements, the mean absolute error was 0.33 eV (29% of the mean size) in rev-vdW-DF2, 0.49 (43%) in r²SCAN+rVV10, 0.33 (29%) in optB88-vdW and 0.29 (25%) in RPBE. In rev-vdW-DF2, all of them were too strong. RPBE's error is mostly that of NH₃ and two alkanes, which it binds too weakly or not at all. In rev-vdW-DF2, 7 differences between them of over 0.2 eV (0.61 on average) were 25% off, and 100% had the right sign. So rev-vdW-DF2 missed our pass mark (0.2 eV and 25%, with differences under 50% off and 85% right in sign). Trends between faces are barely tested. No measured case had a halogen, a precursor or a large ligand, or was on Mo or a compound.", "Against the 7 densest layers seen in vacuum on Ru and Rh, the mean absolute error was 0.10 of a layer (17% of the mean size) in rev-vdW-DF2, 0.14 (23%) in r²SCAN+rVV10, 0.10 (17%) in optB88-vdW and 0.08 (14%) in RPBE. Ours end where one more molecule binds by under 30 kT, partly at assumed temperatures, and Cl's and Br's were 56% and 31% too dense in rev-vdW-DF2, though slow sticking may limit the measured ones. Against 2 measured falls of binding with coverage on Ru, the mean absolute error was 0.18 eV (41% of the mean size) in rev-vdW-DF2, 0.15 (34%) in r²SCAN+rVV10, 0.18 (40%) in optB88-vdW and 0.07 (16%) in RPBE. So rev-vdW-DF2 met our pass mark (20% in the layers, and 0.2 eV and 50% in the falls). No measured case was of a large ligand, or on Mo or a compound.", "For 42 random fragments and faces, a search twice as long from another seed differed by 0.010 eV a copy on average over 216 counts (4% of their mean change with coverage), and 0.24 at worst, where no atom of the slab had moved by over 0.8 Å. Where one had, it was 0.037 eV a copy on average over 69 counts (11% of their mean change with coverage), and 0.23 at worst.", "In 54 random cases with no spin in the narrower cells, VASP's r²SCAN+rVV10 gave the changes in a copy's mean energy with coverage within 0.011 eV of this program's on average (2.4% of their mean size), and 0.05 eV at worst."], "search": "At each count the learned potential PET-MAD began 48 to 96 relaxations, of ordered and random arrangements and of changes to the lowest. Another learned potential also ranked the lowest, with short anneals. DFT relaxed up to 5 of each count, and a lower one may exist.", "reaction": "5 CH4(g) + 2 H2O(g) → acac* + 8.5 H2(g)", "how_to_read": "A further copy's energy is the mean for those added since the row before. Structures have z from the clean slab's highest atom, and leave out H. Distances between copies leave out H.", "clean_face_in_rev-vdW-DF2": {"sides_Å": [[11.86, 0.0], [-5.73, 10.39]], "repeats_of_its_smallest_cell": 5, "work_function_eV": 4.09, "highest_atoms_Å": "Cu -0.30 7.53 -1.24; Cu -3.82 9.61 -1.24; Cu 3.22 5.45 -1.24; Cu 6.74 3.37 -1.24; Cu 10.25 1.30 -1.24; Cu 7.70 0.99 -1.13; Cu 4.18 3.06 -1.13; Cu 5.49 9.30 -1.13; Cu -2.85 7.22 -1.13; Cu 0.66 5.14 -1.13; Al -1.62 9.31 -0.19; Al 0.59 1.00 -0.19; Al 1.90 7.24 -0.19; Al 5.42 5.16 -0.19; Al 8.94 3.08 -0.19; Cu 0.84 9.46 -0.05; Cu 3.05 1.15 -0.05; Cu 4.36 7.38 -0.05; Cu 7.88 5.30 -0.05; Cu -0.47 3.23 -0.05; Al 5.52 1.32 0.00; Al 2.00 3.39 0.00; Al 3.31 9.63 0.00; Al 6.83 7.55 0.00; Al -1.51 5.47 0.00"}, "layers": [{"copies": 1, "per_nm²": 0.8, "each_further_copy_eV": {"rev-vdW-DF2": 2.93, "r²SCAN+rVV10": 3.45, "optB88-vdW": 2.6, "RPBE": 4.68, "range": "2.08 eV, 61% of their mean size (0.85 eV without RPBE)", "signs": "agree"}, "in_rev-vdW-DF2": {"copies_by_their_bonds": {"O to 1 Al (×2)": 1}, "bonds_to_the_slab_Å": {"O–Al": "1.80 to 1.81"}, "mean_bader_charge_e": -1.05, "work_function_eV": 3.36, "largest_move_of_a_slab_atom_Å": 0.35, "structure_Å": "C 1.55 2.72 3.91; C 2.64 3.33 3.09; O 2.27 3.87 1.98; C 3.98 3.27 3.52; C 5.07 3.84 2.86; C 6.47 3.64 3.36; O 4.93 4.58 1.82"}}, {"copies": 2, "per_nm²": 1.6, "each_further_copy_eV": {"rev-vdW-DF2": 2.95, "r²SCAN+rVV10": 3.5, "optB88-vdW": 2.57, "RPBE": 4.94, "range": "2.37 eV, 68% of their mean size (0.93 eV without RPBE)", "signs": "agree"}, "mean_of_all_copies_eV": {"rev-vdW-DF2": 2.94, "r²SCAN+rVV10": 3.47, "optB88-vdW": 2.58, "RPBE": 4.81}, "in_rev-vdW-DF2": {"copies_by_their_bonds": {"O to 1 Al (×2)": 2}, "bonds_to_the_slab_Å": {"O–Al": "1.79 to 1.82"}, "to_the_nearest_other_copy_Å": "3.03", "mean_bader_charge_e": -1.08, "work_function_eV": 2.94, "largest_move_of_a_slab_atom_Å": 0.36, "structure_Å": "C -2.45 9.85 3.70; C -2.05 8.57 3.03; O -1.81 8.61 1.78; C -1.91 7.37 3.76; C -1.54 6.14 3.21; C -1.50 4.91 4.08; O -1.21 5.96 1.98; C 4.73 11.53 3.27; C 5.61 10.41 2.79; O 6.43 10.68 1.84; C 5.56 9.15 3.41; C 6.28 8.02 3.02; C 6.17 6.74 3.79; O 7.03 7.98 1.97"}}, {"copies": 3, "per_nm²": 2.4, "each_further_copy_eV": {"rev-vdW-DF2": 2.94, "r²SCAN+rVV10": 3.53, "optB88-vdW": 2.5, "RPBE": 5.05, "range": "2.55 eV, 73% of their mean size (1.03 eV without RPBE)", "signs": "agree"}, "mean_of_all_copies_eV": {"rev-vdW-DF2": 2.94, "r²SCAN+rVV10": 3.49, "optB88-vdW": 2.56, "RPBE": 4.89}, "in_rev-vdW-DF2": {"copies_by_their_bonds": {"O to 1 Al (×2)": 3}, "bonds_to_the_slab_Å": {"O–Al": "1.79 to 1.82"}, "to_the_nearest_other_copy_Å": "3.01", "mean_bader_charge_e": -1.11, "work_function_eV": 2.72, "largest_move_of_a_slab_atom_Å": 0.38, "structure_Å": "C 7.37 1.31 3.38; C 6.48 2.39 2.87; O 5.76 2.12 1.84; C 6.41 3.64 3.50; C 5.69 4.76 3.06; C 5.60 6.00 3.89; O 5.07 4.82 1.93; C -3.59 9.35 3.24; C -2.66 8.26 2.80; O -1.88 8.51 1.81; C -2.61 7.03 3.48; C -1.88 5.90 3.09; C -1.84 4.67 3.94; O -1.23 5.82 1.97; C 2.54 2.88 4.15; C 2.22 4.03 3.23; O 2.26 3.75 1.98; C 1.90 5.29 3.76; C 1.64 6.45 3.01; C 1.29 7.75 3.67; O 1.71 6.44 1.73"}}, {"copies": 4, "per_nm²": 3.2, "each_further_copy_eV": {"rev-vdW-DF2": 3.64, "r²SCAN+rVV10": 4.26, "optB88-vdW": 3.16, "RPBE": 6.2, "range": "3.04 eV, 70% of their mean size (1.10 eV without RPBE)", "signs": "agree"}, "mean_of_all_copies_eV": {"rev-vdW-DF2": 3.11, "r²SCAN+rVV10": 3.69, "optB88-vdW": 2.71, "RPBE": 5.22}, "in_rev-vdW-DF2": {"copies_by_their_bonds": {"O to 1 Al (×2)": 4}, "bonds_to_the_slab_Å": {"O–Al": "1.79 to 1.85"}, "to_the_nearest_other_copy_Å": "3.02 to 3.09", "mean_bader_charge_e": -1.14, "work_function_eV": 2.55, "largest_move_of_a_slab_atom_Å": 0.48, "structure_Å": "C 8.67 3.73 4.04; C 8.88 2.53 3.16; O 8.73 2.73 1.90; C 9.11 1.27 3.74; C 9.13 0.05 3.05; C 8.92 -1.25 3.76; O 9.23 0.01 1.77; C -2.11 9.54 4.33; C -1.62 8.64 3.23; O -2.02 8.92 2.04; C -0.82 7.54 3.59; C -0.65 6.37 2.84; C 0.19 5.24 3.33; O -1.30 6.20 1.74; C 3.76 5.44 3.10; C 4.60 4.26 2.74; O 5.23 4.30 1.62; C 4.75 3.17 3.60; C 5.51 2.01 3.31; C 5.96 1.18 4.49; O 5.88 1.61 2.15; C 6.67 11.90 3.55; C 6.54 10.55 2.94; O 6.52 10.48 1.66; C 6.53 9.38 3.72; C 6.78 8.08 3.26; C 6.95 6.96 4.25; O 6.98 7.74 2.03"}}, {"copies": 5, "per_nm²": 4.1, "each_further_copy_eV": {"rev-vdW-DF2": 5.06, "r²SCAN+rVV10": 5.62, "optB88-vdW": 4.59, "RPBE": 8.84, "range": "4.25 eV, 71% of their mean size (1.03 eV without RPBE)", "signs": "agree"}, "mean_of_all_copies_eV": {"rev-vdW-DF2": 3.5, "r²SCAN+rVV10": 4.07, "optB88-vdW": 3.08, "RPBE": 5.94}, "in_rev-vdW-DF2": {"copies_by_their_bonds": {"O to 1 Al (×2)": 5}, "bonds_to_the_slab_Å": {"O–Al": "1.81 to 1.86"}, "to_the_nearest_other_copy_Å": "2.93 to 2.96", "mean_bader_charge_e": -1.18, "work_function_eV": 2.52, "largest_move_of_a_slab_atom_Å": 0.57, "structure_Å": "C 8.54 3.12 4.56; C 8.80 2.22 3.36; O 8.63 2.72 2.17; C 9.20 0.91 3.67; C 9.41 -0.12 2.76; C 9.71 -1.52 3.15; O 9.25 0.11 1.50; C -2.02 9.62 4.46; C -1.83 8.64 3.32; O -1.93 9.11 2.11; C -1.50 7.33 3.67; C -1.27 6.27 2.80; C -1.07 4.87 3.26; O -1.33 6.45 1.51; C 4.95 5.27 4.52; C 5.20 4.36 3.34; O 5.06 4.85 2.15; C 5.60 3.05 3.65; C 5.83 2.03 2.74; C 6.19 0.64 3.12; O 5.65 2.25 1.48; C 6.37 11.54 4.52; C 6.58 10.60 3.35; O 6.45 11.09 2.15; C 6.95 9.29 3.68; C 7.17 8.24 2.79; C 7.37 6.84 3.23; O 7.07 8.45 1.52; C 1.43 7.51 4.47; C 1.64 6.55 3.31; O 1.53 7.03 2.11; C 1.99 5.24 3.65; C 2.23 4.20 2.76; C 2.53 2.81 3.19; O 2.12 4.40 1.48"}}, {"copies": 6, "per_nm²": 4.9, "mean_of_all_copies_eV": {"rev-vdW-DF2": 4.43, "r²SCAN+rVV10": 5.03, "optB88-vdW": 4.04, "RPBE": 6.87}, "in_rev-vdW-DF2": {"copies_by_their_bonds": {"O to 1 Al (×2)": 3, "O to 1 Al": 2, "C to 1 Al (×2); C to 1 Al and 1 Cu; O to 1 Al; O to 2 Al": 1}, "bonds_to_the_slab_Å": {"C–Al": "2.14 to 2.52", "C–Cu": "2.02", "O–Al": "1.82 to 1.93"}, "to_the_nearest_other_copy_Å": "2.59 to 2.85", "mean_bader_charge_e": -1.17, "work_function_eV": 3.19, "largest_move_of_a_slab_atom_Å": 1.31, "structure_Å": "C 6.99 4.28 2.87; C 6.24 5.16 1.97; O 6.93 6.20 1.53; C 4.92 4.91 1.61; C 4.05 6.07 1.29; C 4.01 6.92 2.52; O 2.72 5.65 0.83; C -1.58 6.24 6.89; C -1.16 5.80 5.49; O -0.40 4.82 5.38; C -1.65 6.64 4.43; C -1.61 6.65 3.04; C -2.04 7.90 2.36; O -1.24 5.67 2.24; C -2.37 11.30 2.41; C -1.06 11.70 2.99; O -0.10 11.98 2.14; C -1.00 11.74 4.38; C 0.05 12.09 5.31; C -0.30 11.84 6.78; O 1.15 12.56 5.02; C -5.21 12.34 4.35; C -5.34 11.19 3.41; O -5.59 11.45 2.17; C -5.07 9.92 3.93; C -4.95 8.74 3.22; C -4.79 7.47 4.02; O -4.99 8.76 1.92; C 9.49 3.35 4.04; C 9.22 2.16 3.20; O 9.06 2.21 1.93; C 9.22 0.95 3.92; C 9.32 -0.33 3.44; C 9.47 -1.38 4.52; O 9.38 -0.64 2.18; C 0.69 8.79 3.79; C 1.02 7.44 3.21; O 0.96 7.36 1.92; C 1.46 6.42 4.06; C 1.85 5.09 3.84; C 2.60 4.43 4.97; O 1.65 4.36 2.79"}}], "denser_layers": "The search stopped once further copies bound over 3.5 eV more weakly than a lone one on PET-MAD. ", "lower_structures": ["In rev-vdW-DF2, with 6 in the cell, a start in which one of the slab's atoms left its site ended 2.35 eV a cell lower, so that layer is at best metastable."], "whether_the_methods_agree_on_further_copies": {"margin_eV": 0.05, "on_each_member's_sign": {"agree": 5, "disagree": 0}, "on_each_pair's_order": {"agree": 7, "disagree": 2, "too_close_to_tell": 1}}, "doubts": ["Some of these results are doubtful; see the notes after them."], "notes_on_the_results": {"doubts": ["The layer of 6 had the program's warning on its electronic state: density in vacuum.", "With 6 in the cell, atoms of the slab move by up to 1.3 Å, which the listed structures don't show. So those energies include a lifting of atoms or a rebuilding of the face, which wasn't searched for itself. They can lie several eV a cell above the lowest, so no further copy's energy is listed between such a row and the next."]}, "run_times": ["a search for a fragment's layers with the learned potential PET-MAD (213 atoms): 6,021 s on 16 vCPUs (Intel Xeon).", "anneals by molecular dynamics, and relaxations with a learned potential, and not DFT, 6 runs (129 to 199 atoms): 128 to 155 s each on one shared H100.", "relaxations with a learned potential, and not DFT, 6 runs (129 to 199 atoms): 3 to 7 s each on one shared H100.", "rev-vdW-DF2 relaxation of a slab in our DFT code, 24 runs (115 to 199 atoms): 77 to 1,289 s each on 16 vCPUs (AMD EPYC, Intel Xeon).", "rev-vdW-DF2 single point on a slab in our DFT code, with a search for lower electronic states, 8 runs (115 to 199 atoms): 36 to 1,021 s each on 16 vCPUs (AMD EPYC, Intel Xeon).", "r²SCAN+rVV10 single point on a slab in our DFT code, with a search for lower electronic states, 7 runs (115 to 199 atoms): 203 to 557 s each on 16 vCPUs (AMD EPYC, Intel Xeon).", "optB88-vdW single point on a slab in our DFT code, with a search for lower electronic states, 7 runs (115 to 199 atoms): 102 to 175 s each on 16 vCPUs (AMD EPYC, Intel Xeon).", "RPBE single point on a slab in our DFT code, with a search for lower electronic states, 7 runs (115 to 199 atoms): 59 to 306 s each on 16 vCPUs (AMD EPYC, Intel Xeon)."]}